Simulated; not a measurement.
{"formula": "KFeAuI5", "space_group": "C2/c", "property": "electric field gradients and quadrupole couplings", "method": {"name": "r²SCAN+U+rVV10 (U = 2.5 eV on Fe)", "program": "dft", "known_error": "These runs use the DFT code's usual PAW data, as the ground state did."}, "notes": ["The gradients are for atoms at rest. Vzz is the tensor's principal value of largest size. A coupling is the size of eQVzz/h, for the isotope's tabulated quadrupole moment Q (Stone, IAEA, INDC(NDS)-0833, 2021). A site's number counts its element's sites in the structure's order.", "Spin–orbit coupling is left out, which can move the gradients at and beside Au and I. In our tests it moved some heavy elements' by next to nothing, and Bi's in Bi₂Se₃ by over half.", "The gradients are those of the magnetic state, whose order, uneven filling of the orbitals or slight distortion can give a site a gradient or an asymmetry that the structure's symmetry forbids. Where it makes a site's atoms differ, the largest is given. An NQR line leaves out the hyperfine field of that order, which would split it.", "The remaining notes are on the crystal's structure and ground state.", "In our tests on five chlorides and bromides, the gap in r²SCAN with a U was up to 1.5 eV too narrow.", "r²SCAN+U+rVV10 can choose the wrong magnetic order, or give one to a crystal that really has none."], "structure": {"cell": {"a": 10.677, "b": 19.016, "c": 7.774, "beta": 125.81}, "sites": [["K", "4e", 0, 0.4142, 0.25], ["Fe", "4e", 0, 0.6609, 0.25], ["Au", "4a", 0, 0, 0], ["I", "4e", 0, 0.0913, 0.25], ["I", "8f", 0.1147, 0.2674, 0.5988], ["I", "8f", 0.2101, 0.4242, 0.0347]], "relaxed_in": "r²SCAN+U+rVV10 (U = 2.5 eV on Fe)", "starting_structure": "a calculated one from the Alexandria database"}, "values": {"sites": {"K": {"Vzz_1e21_V_per_m2": 1.03, "asymmetry": 0.2, "isotope": "39K", "quadrupole_coupling_size_MHz": 1.5, "highest_NQR_line_MHz": 0.756}, "Fe": {"Vzz_1e21_V_per_m2": 2.09, "asymmetry": 0.11}, "Au": {"Vzz_1e21_V_per_m2": -33.6, "asymmetry": 0.23, "Vzz_axis": "towards a neighbouring I", "isotope": "197Au", "quadrupole_coupling_size_MHz": 445, "highest_NQR_line_MHz": 224}, "I1": {"Vzz_1e21_V_per_m2": -53.1, "asymmetry": 0.42, "isotope": "127I", "quadrupole_coupling_size_MHz": 883, "highest_NQR_line_MHz": 256}, "I2": {"Vzz_1e21_V_per_m2": 29.6, "asymmetry": 0.14, "isotope": "127I", "quadrupole_coupling_size_MHz": 492, "highest_NQR_line_MHz": 147}, "I3": {"Vzz_1e21_V_per_m2": 36.6, "asymmetry": 0.17, "isotope": "127I", "quadrupole_coupling_size_MHz": 608, "highest_NQR_line_MHz": 181}}}, "ground_state": {"method": "r²SCAN+U+rVV10", "program": "dft", "energy_above_hull_meV_per_atom": 88, "magnetic_order": "antiferromagnetic"}, "notes_on_the_results": {"notes": ["By Löwdin's projections in the DFT code, Au's d orbitals hold 9.80 electrons, and dxy + dx²−y² − (dxz + dyz)/2 − dz² is +0.15, with z along the axis of Vzz. These counts move charge from anions to cations, so they compare only between sites with like neighbours, and to about 0.03 electron. A positive imbalance makes Vzz more positive, but uneven p orbitals, which aren't counted, often outweigh it.", "The gradient at Au is less sure than the known error says. Those of linear gold(I) were 11 to 38% too small, and those of square-planar gold(III) up to 1.9 mm/s off, most of all where the measured one is near zero."]}, "run_times": {"this_property": ["r²SCAN+U+rVV10 single point with electric field gradients (16 atoms, 60 k-points, spin-polarised): 66 s on 16 vCPUs (Intel Xeon).", "r²SCAN+U+rVV10 single point (16 atoms, 60 k-points, spin-polarised): 1.8 min on 16 vCPUs (AMD EPYC).", "Together these used 46 vCPU-minutes."]}}